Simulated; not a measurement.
{"formula": "AgCuIn2S4", "space_group": "I-42m", "property": "point defect", "of": {"defect": "interstitial S"}, "method": {"name": "HSE06 supercell at one k-point, with the atoms held where r²SCAN left them after a search in PBEsol, and corrected for its size", "program": "VASP 6.6.1, with our DFT code for the band gap and the permittivities, and pydefect 0.10.1 for the correction"}, "notes": ["VASP then ran HSE06 on one of the defect's structures and on the perfect cell, with the atoms held. Those are the states that were stable in r²SCAN or might become so, and the hybrid hasn't tested any other charge. The valence-band top is the perfect cell's highest level, moved by r²SCAN's step from its k-point to the true top, and the gap of 1.1 eV is HSE06's by our DFT code.", "Only its likeliest places were calculated, so a lower one may have been missed. Only the nearest neighbours are listed, so longer bonds may be left out.", "The remaining notes are on the crystal's structure and ground state.", "r²SCAN puts Cu's and Ag's filled d levels too high, so such a compound's gap is typically 0.6 to 1.1 eV too narrow, and can close."], "caution": "Some of these results are doubtful; see the notes after them.", "structure": {"cell": {"a": 5.681, "c": 11.296}, "sites": [["Ag", "2a", 0, 0, 0], ["Cu", "2b", 0, 0, 0.5], ["In", "4d", 0, 0.5, 0.25], ["S", "8i", 0.2316, 0.2316, 0.3803]], "relaxed_in": "r²SCAN", "starting_structure": "a calculated one from the Alexandria database"}, "values": {"host_band_gap_eV": 1.08, "stable_charges": [0], "further_charges_may_be_stable": true, "transition_levels": []}, "ground_state": {"method": "r²SCAN", "program": "our DFT code", "energy_above_hull_meV_per_atom": 6, "magnetic_order": "none"}, "notes_on_the_results": {"notes": ["Charges from 0 to −2 were calculated, in a supercell of 48 atoms whose images lie 10.6 Å apart. There, at one mean-value k-point, away from Γ, VASP relaxed ten defect structures with PBEsol, and then, with r²SCAN, the best at each charge that the defect held. A relaxation stops, often at its first step in the second functional, once it is predicted to gain under 4 meV more in the first or 8 meV in the second, and that gain is counted. One that runs out of steps may have up to 50 meV left. The size correction (after Kumagai and Oba) uses a static permittivity of 9.9 to 11.2 by axis, from our DFT code's perturbation theory with r²SCAN. That functional gives this crystal a direct gap of only 0.31 eV, so the permittivity is a rough one, from a coarse k-mesh that avoids the points of high symmetry.", "The defect is neutral at every Fermi level, with no level found in the gap. No positive state was found to be stable in the gap. No negative state was found to be stable in the gap.", "Counting from the valence-band top, the study from r²SCAN's energies, in the same gap, has no level in the gap.", "At a charge of 0, it has 1 S at 2.09 Å and 1 In at 2.42 Å, and one S atom has moved 1.0 Å away from it.", "No run was made at a positive charge, since the search stops where PBEsol shows no level of the defect's own for more holes, so such a state isn't ruled out."], "on_the_method": {"known_error": "This sort of defect wasn't checked systematically, but donors' levels deeper than 0.1 eV were 0.3 eV from measured ones on average, and anion vacancies' 0.5 eV."}}, "run_times": {"this_property": ["Our DFT code, r²SCAN single point (8 atoms, 75 k-points): 7 s on 4 vCPUs (AMD EPYC).", "Our DFT code, HSE06 single point (8 atoms, 75 k-points): 29 s on 16 vCPUs (AMD EPYC).", "Our DFT code, r²SCAN single point with band energies (8 atoms, 5×5×5 k-mesh, bands at 4 k-points): 8 s on 4 vCPUs (AMD EPYC).", "Our DFT code, r²SCAN DFPT permittivity and Born charges with their ground state (8 atoms, 75 k-points): 9.4 min on 4 vCPUs (AMD EPYC).", "Our DFT code, r²SCAN DFPT Γ-point phonons with their ground state (8 atoms, 75 k-points): 7.6 min on 16 vCPUs (AMD EPYC).", "pydefect, finite-size charge corrections, 7 runs: 1 to 3 s each on 4 vCPUs (AMD EPYC), summing to 14 s.", "Its runs, timed or not, include those on the perfect crystal, and the semilocal search for the defect's structures."]}}